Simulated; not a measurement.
{"series": "the vacancy at site 60 in a stack of orthorhombic Hf₀.₅Zr₀.₅O₂(100) on amorphous Al₂O₃, and in stacks of the same bonding, by the share of Zr among Hf and Zr", "what_changes": "the share of Zr among Hf and Zr", "about": "These values are gathered from the members' own records, and the series may have further members that aren't given here. A pair of members is compared in the methods that have both. The methods disagree on it if two put it in opposite orders, each by more than any stated margin, and it's otherwise too close to tell if one is within that margin. Signs are counted likewise. A percentage is null where the mean size is within the margin. Agreement between methods doesn't show that they're right.", "quantities": [{"quantity": "the level +2/+1, in eV over the valence edge that each member names", "methods_and_checks": ["Plane-wave PAW DFT, with waves that fade out about a cutoff of 510 eV and end at 561, the one k-point (¼, ¼, ¼) and 0.01 eV of Gaussian smearing. The meta-GGA r²SCAN and the screened hybrid HSE06 each relaxed all the atoms, at a fixed lattice. Each cell is a periodic stack of 200 to 350 atoms or so, and a charge's images are corrected for in a model of layered dielectrics. Each charge has the lowest form that a search found near that site with the charge kept at the defect. Where a level lies outside the stack's gap, one of its charges is only metastable, and may lie several eV over a form that gives its carrier to the bands. A layer's band edges are calculated apart, in the same functional on a k-mesh, and lined up by the potential at its inner atoms. They are the bulk material's, and lack a thin layer's confinement, though a monolayer's are those of the lone sheet. A crystal's have r²SCAN's shift from spin–orbit coupling, which nothing else has, and a glass's lie in the tails of its bands. Against 10 measured levels of dangling bonds at Si and SiC under SiO₂, HSE06 was 0.58 eV off on average (28% of the gap). That failed our check, as it did no better between like cases than predicting no change. On Si its +1/0 levels were on average 0.31 eV too low (28%), and its 0/−1 levels 0.13 eV too high (12%). On SiC those of a C adatom over a second-layer C, which may not be the measured centre, were 2.01 eV too high (62%). Against 46 measured levels of main-group defects in bulk crystals, placed in the middle of such stacks' channels, HSE06 gave a value for 43, and was 0.13 eV off on average (7% of the gap). That missed our marks, but beat predicting no change between like cases. Against 24 measured levels of transition metals placed likewise, HSE06 was 0.18 eV off on average (13% of the gap). That passed our check. Against 9 measured levels in insulators, which are less surely assigned, HSE06 gave a value for 7, and was 0.54 eV off on average (8% of the insulator's calculated gap), mostly too low. That missed our marks, but beat predicting no change between like cases. Against 36 measured valence offsets at insulators, HSE06 was 0.73 eV off on average (36% of their size), mostly too low. That missed our marks, but beat predicting no change between like cases. HSE06's isotropic hyperfine couplings were a median of 22% from 9 measured ones. That missed our marks, but beat predicting no change between like cases. No vacancy was annealed. An ionic glass can close up around an ionised one, so charge +2 may reach lower forms, which would raise its levels. In two bulk cells of amorphous IGZO, anneals gained 0.5 to 0.9 eV, though much of that may have been the glass's own ageing."], "members": [{"member": "0%: a vacancy of O, 5.9 Å into the orthorhombic HfO₂ from interface 1, orthorhombic HfO₂(100) under amorphous Al₂O₃ (at O60, which was bonded to three Hf), from the valence edge of orthorhombic HfO₂", "note": "In HSE06 these two charges are never the lowest together. In HSE06's charge +2 every held start rebonded, so that the defect left the site at which it was made, or spread into the glass. A level to a charge that stayed includes that rearrangement, which needn't be undone when the carrier returns.", "HSE06": 5.25, "HISS": 5.96, "TASK": 5.17, "r²SCAN": 4.45}, {"member": "50%: a vacancy of O, 5.9 Å into the orthorhombic Hf₀.₅Zr₀.₅O₂ from interface 1, orthorhombic Hf₀.₅Zr₀.₅O₂(100) under amorphous Al₂O₃ (at O60, which was bonded to two Zr and one Hf), from the valence edge of orthorhombic Hf₀.₅Zr₀.₅O₂", "note": "In HSE06 these two charges are never the lowest together. In HSE06's charge +2 every held start rebonded, so that the defect left the site at which it was made, or spread into the glass. A level to a charge that stayed includes that rearrangement, which needn't be undone when the carrier returns.", "HSE06": 4.85, "HISS": 5.49, "TASK": 4.67, "r²SCAN": 4.04}], "agreement": {"margin": 0.05, "HISS against HSE06": {"on_each_member's_sign": {"agree": 2, "disagree": 0}, "on_each_pair's_order": {"agree": 1, "disagree": 0}, "mean_difference": 0.675, "mean_absolute_difference_as_percent_of_the_mean_size": 13.4, "mean_absolute_difference_in_changes_between_members_as_percent_of_their_mean_size": 17.5}, "TASK against HSE06": {"on_each_member's_sign": {"agree": 2, "disagree": 0}, "on_each_pair's_order": {"agree": 1, "disagree": 0}, "mean_difference": -0.13, "mean_absolute_difference_as_percent_of_the_mean_size": 2.6, "mean_absolute_difference_in_changes_between_members_as_percent_of_their_mean_size": 25.0}, "r²SCAN against HSE06": {"on_each_member's_sign": {"agree": 2, "disagree": 0}, "on_each_pair's_order": {"agree": 1, "disagree": 0}, "mean_difference": -0.805, "mean_absolute_difference_as_percent_of_the_mean_size": 15.9, "mean_absolute_difference_in_changes_between_members_as_percent_of_their_mean_size": 2.5}}}, {"quantity": "the level +2/0, in eV over the valence edge that each member names", "methods_and_checks": ["Plane-wave PAW DFT, with waves that fade out about a cutoff of 510 eV and end at 561, the one k-point (¼, ¼, ¼) and 0.01 eV of Gaussian smearing. The meta-GGA r²SCAN and the screened hybrid HSE06 each relaxed all the atoms, at a fixed lattice. Each cell is a periodic stack of 200 to 350 atoms or so, and a charge's images are corrected for in a model of layered dielectrics. Each charge has the lowest form that a search found near that site with the charge kept at the defect. Where a level lies outside the stack's gap, one of its charges is only metastable, and may lie several eV over a form that gives its carrier to the bands. A layer's band edges are calculated apart, in the same functional on a k-mesh, and lined up by the potential at its inner atoms. They are the bulk material's, and lack a thin layer's confinement, though a monolayer's are those of the lone sheet. A crystal's have r²SCAN's shift from spin–orbit coupling, which nothing else has, and a glass's lie in the tails of its bands. Against 10 measured levels of dangling bonds at Si and SiC under SiO₂, HSE06 was 0.58 eV off on average (28% of the gap). That failed our check, as it did no better between like cases than predicting no change. On Si its +1/0 levels were on average 0.31 eV too low (28%), and its 0/−1 levels 0.13 eV too high (12%). On SiC those of a C adatom over a second-layer C, which may not be the measured centre, were 2.01 eV too high (62%). Against 46 measured levels of main-group defects in bulk crystals, placed in the middle of such stacks' channels, HSE06 gave a value for 43, and was 0.13 eV off on average (7% of the gap). That missed our marks, but beat predicting no change between like cases. Against 24 measured levels of transition metals placed likewise, HSE06 was 0.18 eV off on average (13% of the gap). That passed our check. Against 9 measured levels in insulators, which are less surely assigned, HSE06 gave a value for 7, and was 0.54 eV off on average (8% of the insulator's calculated gap), mostly too low. That missed our marks, but beat predicting no change between like cases. Against 36 measured valence offsets at insulators, HSE06 was 0.73 eV off on average (36% of their size), mostly too low. That missed our marks, but beat predicting no change between like cases. HSE06's isotropic hyperfine couplings were a median of 22% from 9 measured ones. That missed our marks, but beat predicting no change between like cases. No vacancy was annealed. An ionic glass can close up around an ionised one, so charge +2 may reach lower forms, which would raise its levels. In two bulk cells of amorphous IGZO, anneals gained 0.5 to 0.9 eV, though much of that may have been the glass's own ageing."], "members": [{"member": "0%: a vacancy of O, 5.9 Å into the orthorhombic HfO₂ from interface 1, orthorhombic HfO₂(100) under amorphous Al₂O₃ (at O60, which was bonded to three Hf), from the valence edge of orthorhombic HfO₂", "note": "In HSE06's charge +2 every held start rebonded, so that the defect left the site at which it was made, or spread into the glass. A level to a charge that stayed includes that rearrangement, which needn't be undone when the carrier returns.", "HSE06": 4.7, "HISS": 5.39, "TASK": 4.47, "r²SCAN": 3.92}, {"member": "50%: a vacancy of O, 5.9 Å into the orthorhombic Hf₀.₅Zr₀.₅O₂ from interface 1, orthorhombic Hf₀.₅Zr₀.₅O₂(100) under amorphous Al₂O₃ (at O60, which was bonded to two Zr and one Hf), from the valence edge of orthorhombic Hf₀.₅Zr₀.₅O₂", "note": "In HSE06's charge +2 every held start rebonded, so that the defect left the site at which it was made, or spread into the glass. A level to a charge that stayed includes that rearrangement, which needn't be undone when the carrier returns.", "HSE06": 4.49, "HISS": 5.14, "TASK": 4.2, "r²SCAN": 3.71}], "agreement": {"margin": 0.05, "HISS against HSE06": {"on_each_member's_sign": {"agree": 2, "disagree": 0}, "on_each_pair's_order": {"agree": 1, "disagree": 0}, "mean_difference": 0.67, "mean_absolute_difference_as_percent_of_the_mean_size": 14.6, "mean_absolute_difference_in_changes_between_members_as_percent_of_their_mean_size": 19.0}, "TASK against HSE06": {"on_each_member's_sign": {"agree": 2, "disagree": 0}, "on_each_pair's_order": {"agree": 1, "disagree": 0}, "mean_difference": -0.26, "mean_absolute_difference_as_percent_of_the_mean_size": 5.7, "mean_absolute_difference_in_changes_between_members_as_percent_of_their_mean_size": 28.6}, "r²SCAN against HSE06": {"on_each_member's_sign": {"agree": 2, "disagree": 0}, "on_each_pair's_order": {"agree": 1, "disagree": 0}, "mean_difference": -0.78, "mean_absolute_difference_as_percent_of_the_mean_size": 17.0, "mean_absolute_difference_in_changes_between_members_as_percent_of_their_mean_size": 0.0}}}, {"quantity": "the level +1/0, in eV over the valence edge that each member names", "methods_and_checks": ["Plane-wave PAW DFT, with waves that fade out about a cutoff of 510 eV and end at 561, the one k-point (¼, ¼, ¼) and 0.01 eV of Gaussian smearing. The meta-GGA r²SCAN and the screened hybrid HSE06 each relaxed all the atoms, at a fixed lattice. Each cell is a periodic stack of 200 to 350 atoms or so, and a charge's images are corrected for in a model of layered dielectrics. Each charge has the lowest form that a search found near that site with the charge kept at the defect. Where a level lies outside the stack's gap, one of its charges is only metastable, and may lie several eV over a form that gives its carrier to the bands. A layer's band edges are calculated apart, in the same functional on a k-mesh, and lined up by the potential at its inner atoms. They are the bulk material's, and lack a thin layer's confinement, though a monolayer's are those of the lone sheet. A crystal's have r²SCAN's shift from spin–orbit coupling, which nothing else has, and a glass's lie in the tails of its bands. Against 10 measured levels of dangling bonds at Si and SiC under SiO₂, HSE06 was 0.58 eV off on average (28% of the gap). That failed our check, as it did no better between like cases than predicting no change. On Si its +1/0 levels were on average 0.31 eV too low (28%), and its 0/−1 levels 0.13 eV too high (12%). On SiC those of a C adatom over a second-layer C, which may not be the measured centre, were 2.01 eV too high (62%). Against 46 measured levels of main-group defects in bulk crystals, placed in the middle of such stacks' channels, HSE06 gave a value for 43, and was 0.13 eV off on average (7% of the gap). That missed our marks, but beat predicting no change between like cases. Against 24 measured levels of transition metals placed likewise, HSE06 was 0.18 eV off on average (13% of the gap). That passed our check. Against 9 measured levels in insulators, which are less surely assigned, HSE06 gave a value for 7, and was 0.54 eV off on average (8% of the insulator's calculated gap), mostly too low. That missed our marks, but beat predicting no change between like cases. Against 36 measured valence offsets at insulators, HSE06 was 0.73 eV off on average (36% of their size), mostly too low. That missed our marks, but beat predicting no change between like cases. HSE06's isotropic hyperfine couplings were a median of 22% from 9 measured ones. That missed our marks, but beat predicting no change between like cases. No vacancy was annealed. An ionic glass can close up around an ionised one, so charge +2 may reach lower forms, which would raise its levels. In two bulk cells of amorphous IGZO, anneals gained 0.5 to 0.9 eV, though much of that may have been the glass's own ageing."], "members": [{"member": "0%: a vacancy of O, 5.9 Å into the orthorhombic HfO₂ from interface 1, orthorhombic HfO₂(100) under amorphous Al₂O₃ (at O60, which was bonded to three Hf), from the valence edge of orthorhombic HfO₂", "note": "In HSE06 these two charges are never the lowest together. In HSE06's charge +2 every held start rebonded, so that the defect left the site at which it was made, or spread into the glass. A level to a charge that stayed includes that rearrangement, which needn't be undone when the carrier returns.", "HSE06": 4.15, "HISS": 4.82, "TASK": 3.78, "r²SCAN": 3.4}, {"member": "50%: a vacancy of O, 5.9 Å into the orthorhombic Hf₀.₅Zr₀.₅O₂ from interface 1, orthorhombic Hf₀.₅Zr₀.₅O₂(100) under amorphous Al₂O₃ (at O60, which was bonded to two Zr and one Hf), from the valence edge of orthorhombic Hf₀.₅Zr₀.₅O₂", "note": "In HSE06 these two charges are never the lowest together. In HSE06's charge +2 every held start rebonded, so that the defect left the site at which it was made, or spread into the glass. A level to a charge that stayed includes that rearrangement, which needn't be undone when the carrier returns.", "HSE06": 4.13, "HISS": 4.79, "TASK": 3.73, "r²SCAN": 3.37}], "agreement": {"margin": 0.05, "HISS against HSE06": {"on_each_member's_sign": {"agree": 2, "disagree": 0}, "on_each_pair's_order": {"agree": 0, "disagree": 0, "too_close_to_tell": 1}, "mean_difference": 0.665, "mean_absolute_difference_as_percent_of_the_mean_size": 16.1, "mean_absolute_difference_in_changes_between_members_as_percent_of_their_mean_size": null}, "TASK against HSE06": {"on_each_member's_sign": {"agree": 2, "disagree": 0}, "on_each_pair's_order": {"agree": 0, "disagree": 0, "too_close_to_tell": 1}, "mean_difference": -0.385, "mean_absolute_difference_as_percent_of_the_mean_size": 9.3, "mean_absolute_difference_in_changes_between_members_as_percent_of_their_mean_size": null}, "r²SCAN against HSE06": {"on_each_member's_sign": {"agree": 2, "disagree": 0}, "on_each_pair's_order": {"agree": 0, "disagree": 0, "too_close_to_tell": 1}, "mean_difference": -0.755, "mean_absolute_difference_as_percent_of_the_mean_size": 18.2, "mean_absolute_difference_in_changes_between_members_as_percent_of_their_mean_size": null}}}, {"quantity": "the level 0/−1, in eV over the valence edge that each member names", "methods_and_checks": ["Plane-wave PAW DFT, with waves that fade out about a cutoff of 510 eV and end at 561, the one k-point (¼, ¼, ¼) and 0.01 eV of Gaussian smearing. The meta-GGA r²SCAN and the screened hybrid HSE06 each relaxed all the atoms, at a fixed lattice. Each cell is a periodic stack of 200 to 350 atoms or so, and a charge's images are corrected for in a model of layered dielectrics. Each charge has the lowest form that a search found near that site with the charge kept at the defect. Where a level lies outside the stack's gap, one of its charges is only metastable, and may lie several eV over a form that gives its carrier to the bands. A layer's band edges are calculated apart, in the same functional on a k-mesh, and lined up by the potential at its inner atoms. They are the bulk material's, and lack a thin layer's confinement, though a monolayer's are those of the lone sheet. A crystal's have r²SCAN's shift from spin–orbit coupling, which nothing else has, and a glass's lie in the tails of its bands. Against 10 measured levels of dangling bonds at Si and SiC under SiO₂, HSE06 was 0.58 eV off on average (28% of the gap). That failed our check, as it did no better between like cases than predicting no change. On Si its +1/0 levels were on average 0.31 eV too low (28%), and its 0/−1 levels 0.13 eV too high (12%). On SiC those of a C adatom over a second-layer C, which may not be the measured centre, were 2.01 eV too high (62%). Against 46 measured levels of main-group defects in bulk crystals, placed in the middle of such stacks' channels, HSE06 gave a value for 43, and was 0.13 eV off on average (7% of the gap). That missed our marks, but beat predicting no change between like cases. Against 24 measured levels of transition metals placed likewise, HSE06 was 0.18 eV off on average (13% of the gap). That passed our check. Against 9 measured levels in insulators, which are less surely assigned, HSE06 gave a value for 7, and was 0.54 eV off on average (8% of the insulator's calculated gap), mostly too low. That missed our marks, but beat predicting no change between like cases. Against 36 measured valence offsets at insulators, HSE06 was 0.73 eV off on average (36% of their size), mostly too low. That missed our marks, but beat predicting no change between like cases. HSE06's isotropic hyperfine couplings were a median of 22% from 9 measured ones. That missed our marks, but beat predicting no change between like cases. No vacancy was annealed. An ionic glass can close up around an ionised one, so charge +2 may reach lower forms, which would raise its levels. In two bulk cells of amorphous IGZO, anneals gained 0.5 to 0.9 eV, though much of that may have been the glass's own ageing."], "members": [{"member": "0%: a vacancy of O, 5.9 Å into the orthorhombic HfO₂ from interface 1, orthorhombic HfO₂(100) under amorphous Al₂O₃ (at O60, which was bonded to three Hf), from the valence edge of orthorhombic HfO₂", "note": "In HSE06 these two charges are never the lowest together. In HSE06's charge +2 every held start rebonded, so that the defect left the site at which it was made, or spread into the glass. A level to a charge that stayed includes that rearrangement, which needn't be undone when the carrier returns.", "HSE06": 5.31, "HISS": 6.07, "TASK": 4.9, "r²SCAN": 4.45}, {"member": "50%: a vacancy of O, 5.9 Å into the orthorhombic Hf₀.₅Zr₀.₅O₂ from interface 1, orthorhombic Hf₀.₅Zr₀.₅O₂(100) under amorphous Al₂O₃ (at O60, which was bonded to two Zr and one Hf), from the valence edge of orthorhombic Hf₀.₅Zr₀.₅O₂", "note": "In HSE06 these two charges are never the lowest together. In HSE06's charge +2 every held start rebonded, so that the defect left the site at which it was made, or spread into the glass. A level to a charge that stayed includes that rearrangement, which needn't be undone when the carrier returns.", "HSE06": 5.09, "HISS": 5.84, "TASK": 4.65, "r²SCAN": 4.24}], "agreement": {"margin": 0.05, "HISS against HSE06": {"on_each_member's_sign": {"agree": 2, "disagree": 0}, "on_each_pair's_order": {"agree": 1, "disagree": 0}, "mean_difference": 0.755, "mean_absolute_difference_as_percent_of_the_mean_size": 14.5, "mean_absolute_difference_in_changes_between_members_as_percent_of_their_mean_size": 4.5}, "TASK against HSE06": {"on_each_member's_sign": {"agree": 2, "disagree": 0}, "on_each_pair's_order": {"agree": 1, "disagree": 0}, "mean_difference": -0.425, "mean_absolute_difference_as_percent_of_the_mean_size": 8.2, "mean_absolute_difference_in_changes_between_members_as_percent_of_their_mean_size": 13.6}, "r²SCAN against HSE06": {"on_each_member's_sign": {"agree": 2, "disagree": 0}, "on_each_pair's_order": {"agree": 1, "disagree": 0}, "mean_difference": -0.855, "mean_absolute_difference_as_percent_of_the_mean_size": 16.4, "mean_absolute_difference_in_changes_between_members_as_percent_of_their_mean_size": 4.5}}}, {"quantity": "the level 0/−2, in eV over the valence edge that each member names", "methods_and_checks": ["Plane-wave PAW DFT, with waves that fade out about a cutoff of 510 eV and end at 561, the one k-point (¼, ¼, ¼) and 0.01 eV of Gaussian smearing. The meta-GGA r²SCAN and the screened hybrid HSE06 each relaxed all the atoms, at a fixed lattice. Each cell is a periodic stack of 200 to 350 atoms or so, and a charge's images are corrected for in a model of layered dielectrics. Each charge has the lowest form that a search found near that site with the charge kept at the defect. Where a level lies outside the stack's gap, one of its charges is only metastable, and may lie several eV over a form that gives its carrier to the bands. A layer's band edges are calculated apart, in the same functional on a k-mesh, and lined up by the potential at its inner atoms. They are the bulk material's, and lack a thin layer's confinement, though a monolayer's are those of the lone sheet. A crystal's have r²SCAN's shift from spin–orbit coupling, which nothing else has, and a glass's lie in the tails of its bands. Against 10 measured levels of dangling bonds at Si and SiC under SiO₂, HSE06 was 0.58 eV off on average (28% of the gap). That failed our check, as it did no better between like cases than predicting no change. On Si its +1/0 levels were on average 0.31 eV too low (28%), and its 0/−1 levels 0.13 eV too high (12%). On SiC those of a C adatom over a second-layer C, which may not be the measured centre, were 2.01 eV too high (62%). Against 46 measured levels of main-group defects in bulk crystals, placed in the middle of such stacks' channels, HSE06 gave a value for 43, and was 0.13 eV off on average (7% of the gap). That missed our marks, but beat predicting no change between like cases. Against 24 measured levels of transition metals placed likewise, HSE06 was 0.18 eV off on average (13% of the gap). That passed our check. Against 9 measured levels in insulators, which are less surely assigned, HSE06 gave a value for 7, and was 0.54 eV off on average (8% of the insulator's calculated gap), mostly too low. That missed our marks, but beat predicting no change between like cases. Against 36 measured valence offsets at insulators, HSE06 was 0.73 eV off on average (36% of their size), mostly too low. That missed our marks, but beat predicting no change between like cases. HSE06's isotropic hyperfine couplings were a median of 22% from 9 measured ones. That missed our marks, but beat predicting no change between like cases. No vacancy was annealed. An ionic glass can close up around an ionised one, so charge +2 may reach lower forms, which would raise its levels. In two bulk cells of amorphous IGZO, anneals gained 0.5 to 0.9 eV, though much of that may have been the glass's own ageing."], "members": [{"member": "0%: a vacancy of O, 5.9 Å into the orthorhombic HfO₂ from interface 1, orthorhombic HfO₂(100) under amorphous Al₂O₃ (at O60, which was bonded to three Hf), from the valence edge of orthorhombic HfO₂", "note": "In HSE06's charge +2 every held start rebonded, so that the defect left the site at which it was made, or spread into the glass. A level to a charge that stayed includes that rearrangement, which needn't be undone when the carrier returns.", "HSE06": 5.22, "HISS": 5.99, "TASK": 4.83, "r²SCAN": 4.39}, {"member": "50%: a vacancy of O, 5.9 Å into the orthorhombic Hf₀.₅Zr₀.₅O₂ from interface 1, orthorhombic Hf₀.₅Zr₀.₅O₂(100) under amorphous Al₂O₃ (at O60, which was bonded to two Zr and one Hf), from the valence edge of orthorhombic Hf₀.₅Zr₀.₅O₂", "note": "In HSE06's charge +2 every held start rebonded, so that the defect left the site at which it was made, or spread into the glass. A level to a charge that stayed includes that rearrangement, which needn't be undone when the carrier returns.", "HSE06": 5.03, "HISS": 5.81, "TASK": 4.62, "r²SCAN": 4.22}], "agreement": {"margin": 0.05, "HISS against HSE06": {"on_each_member's_sign": {"agree": 2, "disagree": 0}, "on_each_pair's_order": {"agree": 1, "disagree": 0}, "mean_difference": 0.775, "mean_absolute_difference_as_percent_of_the_mean_size": 15.1, "mean_absolute_difference_in_changes_between_members_as_percent_of_their_mean_size": 5.3}, "TASK against HSE06": {"on_each_member's_sign": {"agree": 2, "disagree": 0}, "on_each_pair's_order": {"agree": 1, "disagree": 0}, "mean_difference": -0.4, "mean_absolute_difference_as_percent_of_the_mean_size": 7.8, "mean_absolute_difference_in_changes_between_members_as_percent_of_their_mean_size": 10.5}, "r²SCAN against HSE06": {"on_each_member's_sign": {"agree": 2, "disagree": 0}, "on_each_pair's_order": {"agree": 1, "disagree": 0}, "mean_difference": -0.82, "mean_absolute_difference_as_percent_of_the_mean_size": 16.0, "mean_absolute_difference_in_changes_between_members_as_percent_of_their_mean_size": 10.5}}}, {"quantity": "the level −1/−2, in eV over the valence edge that each member names", "methods_and_checks": ["Plane-wave PAW DFT, with waves that fade out about a cutoff of 510 eV and end at 561, the one k-point (¼, ¼, ¼) and 0.01 eV of Gaussian smearing. The meta-GGA r²SCAN and the screened hybrid HSE06 each relaxed all the atoms, at a fixed lattice. Each cell is a periodic stack of 200 to 350 atoms or so, and a charge's images are corrected for in a model of layered dielectrics. Each charge has the lowest form that a search found near that site with the charge kept at the defect. Where a level lies outside the stack's gap, one of its charges is only metastable, and may lie several eV over a form that gives its carrier to the bands. A layer's band edges are calculated apart, in the same functional on a k-mesh, and lined up by the potential at its inner atoms. They are the bulk material's, and lack a thin layer's confinement, though a monolayer's are those of the lone sheet. A crystal's have r²SCAN's shift from spin–orbit coupling, which nothing else has, and a glass's lie in the tails of its bands. Against 10 measured levels of dangling bonds at Si and SiC under SiO₂, HSE06 was 0.58 eV off on average (28% of the gap). That failed our check, as it did no better between like cases than predicting no change. On Si its +1/0 levels were on average 0.31 eV too low (28%), and its 0/−1 levels 0.13 eV too high (12%). On SiC those of a C adatom over a second-layer C, which may not be the measured centre, were 2.01 eV too high (62%). Against 46 measured levels of main-group defects in bulk crystals, placed in the middle of such stacks' channels, HSE06 gave a value for 43, and was 0.13 eV off on average (7% of the gap). That missed our marks, but beat predicting no change between like cases. Against 24 measured levels of transition metals placed likewise, HSE06 was 0.18 eV off on average (13% of the gap). That passed our check. Against 9 measured levels in insulators, which are less surely assigned, HSE06 gave a value for 7, and was 0.54 eV off on average (8% of the insulator's calculated gap), mostly too low. That missed our marks, but beat predicting no change between like cases. Against 36 measured valence offsets at insulators, HSE06 was 0.73 eV off on average (36% of their size), mostly too low. That missed our marks, but beat predicting no change between like cases. HSE06's isotropic hyperfine couplings were a median of 22% from 9 measured ones. That missed our marks, but beat predicting no change between like cases. No vacancy was annealed. An ionic glass can close up around an ionised one, so charge +2 may reach lower forms, which would raise its levels. In two bulk cells of amorphous IGZO, anneals gained 0.5 to 0.9 eV, though much of that may have been the glass's own ageing."], "members": [{"member": "0%: a vacancy of O, 5.9 Å into the orthorhombic HfO₂ from interface 1, orthorhombic HfO₂(100) under amorphous Al₂O₃ (at O60, which was bonded to three Hf), from the valence edge of orthorhombic HfO₂", "note": "In HSE06 these two charges are never the lowest together. In HSE06's charge +2 every held start rebonded, so that the defect left the site at which it was made, or spread into the glass. A level to a charge that stayed includes that rearrangement, which needn't be undone when the carrier returns.", "HSE06": 5.14, "HISS": 5.92, "TASK": 4.76, "r²SCAN": 4.33}, {"member": "50%: a vacancy of O, 5.9 Å into the orthorhombic Hf₀.₅Zr₀.₅O₂ from interface 1, orthorhombic Hf₀.₅Zr₀.₅O₂(100) under amorphous Al₂O₃ (at O60, which was bonded to two Zr and one Hf), from the valence edge of orthorhombic Hf₀.₅Zr₀.₅O₂", "note": "In HSE06 these two charges are never the lowest together. In HSE06's charge +2 every held start rebonded, so that the defect left the site at which it was made, or spread into the glass. A level to a charge that stayed includes that rearrangement, which needn't be undone when the carrier returns.", "HSE06": 4.97, "HISS": 5.78, "TASK": 4.58, "r²SCAN": 4.2}], "agreement": {"margin": 0.05, "HISS against HSE06": {"on_each_member's_sign": {"agree": 2, "disagree": 0}, "on_each_pair's_order": {"agree": 1, "disagree": 0}, "mean_difference": 0.795, "mean_absolute_difference_as_percent_of_the_mean_size": 15.7, "mean_absolute_difference_in_changes_between_members_as_percent_of_their_mean_size": 17.6}, "TASK against HSE06": {"on_each_member's_sign": {"agree": 2, "disagree": 0}, "on_each_pair's_order": {"agree": 1, "disagree": 0}, "mean_difference": -0.385, "mean_absolute_difference_as_percent_of_the_mean_size": 7.6, "mean_absolute_difference_in_changes_between_members_as_percent_of_their_mean_size": 5.9}, "r²SCAN against HSE06": {"on_each_member's_sign": {"agree": 2, "disagree": 0}, "on_each_pair's_order": {"agree": 1, "disagree": 0}, "mean_difference": -0.79, "mean_absolute_difference_as_percent_of_the_mean_size": 15.6, "mean_absolute_difference_in_changes_between_members_as_percent_of_their_mean_size": 23.5}}}, {"quantity": "the formation energy of charge +2, in eV, with atoms exchanged with their elements and the Fermi level at the valence edge that each member names", "methods_and_checks": ["Plane-wave PAW DFT, with waves that fade out about a cutoff of 510 eV and end at 561, the one k-point (¼, ¼, ¼) and 0.01 eV of Gaussian smearing. The meta-GGA r²SCAN and the screened hybrid HSE06 each relaxed all the atoms, at a fixed lattice. Each cell is a periodic stack of 200 to 350 atoms or so, and a charge's images are corrected for in a model of layered dielectrics. Each charge has the lowest form that a search found near that site with the charge kept at the defect. Where a level lies outside the stack's gap, one of its charges is only metastable, and may lie several eV over a form that gives its carrier to the bands. A layer's band edges are calculated apart, in the same functional on a k-mesh, and lined up by the potential at its inner atoms. They are the bulk material's, and lack a thin layer's confinement, though a monolayer's are those of the lone sheet. A crystal's have r²SCAN's shift from spin–orbit coupling, which nothing else has, and a glass's lie in the tails of its bands. Against 10 measured levels of dangling bonds at Si and SiC under SiO₂, HSE06 was 0.58 eV off on average (28% of the gap). That failed our check, as it did no better between like cases than predicting no change. On Si its +1/0 levels were on average 0.31 eV too low (28%), and its 0/−1 levels 0.13 eV too high (12%). On SiC those of a C adatom over a second-layer C, which may not be the measured centre, were 2.01 eV too high (62%). Against 46 measured levels of main-group defects in bulk crystals, placed in the middle of such stacks' channels, HSE06 gave a value for 43, and was 0.13 eV off on average (7% of the gap). That missed our marks, but beat predicting no change between like cases. Against 24 measured levels of transition metals placed likewise, HSE06 was 0.18 eV off on average (13% of the gap). That passed our check. Against 9 measured levels in insulators, which are less surely assigned, HSE06 gave a value for 7, and was 0.54 eV off on average (8% of the insulator's calculated gap), mostly too low. That missed our marks, but beat predicting no change between like cases. Against 36 measured valence offsets at insulators, HSE06 was 0.73 eV off on average (36% of their size), mostly too low. That missed our marks, but beat predicting no change between like cases. HSE06's isotropic hyperfine couplings were a median of 22% from 9 measured ones. That missed our marks, but beat predicting no change between like cases. No vacancy was annealed. An ionic glass can close up around an ionised one, so charge +2 may reach lower forms, which would raise its levels. In two bulk cells of amorphous IGZO, anneals gained 0.5 to 0.9 eV, though much of that may have been the glass's own ageing."], "members": [{"member": "0%: a vacancy of O, 5.9 Å into the orthorhombic HfO₂ from interface 1, orthorhombic HfO₂(100) under amorphous Al₂O₃ (at O60, which was bonded to three Hf), from the valence edge of orthorhombic HfO₂", "note": "In HSE06's charge +2 every held start rebonded, so that the defect left the site at which it was made, or spread into the glass. A level to a charge that stayed includes that rearrangement, which needn't be undone when the carrier returns.", "HSE06": -2.91, "HISS": -3.85}, {"member": "50%: a vacancy of O, 5.9 Å into the orthorhombic Hf₀.₅Zr₀.₅O₂ from interface 1, orthorhombic Hf₀.₅Zr₀.₅O₂(100) under amorphous Al₂O₃ (at O60, which was bonded to two Zr and one Hf), from the valence edge of orthorhombic Hf₀.₅Zr₀.₅O₂", "note": "In HSE06's charge +2 every held start rebonded, so that the defect left the site at which it was made, or spread into the glass. A level to a charge that stayed includes that rearrangement, which needn't be undone when the carrier returns.", "HSE06": -2.61, "HISS": -3.47, "r²SCAN": -0.79}]}, {"quantity": "the formation energy of charge +1, in eV, with atoms exchanged with their elements and the Fermi level at the valence edge that each member names", "methods_and_checks": ["Plane-wave PAW DFT, with waves that fade out about a cutoff of 510 eV and end at 561, the one k-point (¼, ¼, ¼) and 0.01 eV of Gaussian smearing. The meta-GGA r²SCAN and the screened hybrid HSE06 each relaxed all the atoms, at a fixed lattice. Each cell is a periodic stack of 200 to 350 atoms or so, and a charge's images are corrected for in a model of layered dielectrics. Each charge has the lowest form that a search found near that site with the charge kept at the defect. Where a level lies outside the stack's gap, one of its charges is only metastable, and may lie several eV over a form that gives its carrier to the bands. A layer's band edges are calculated apart, in the same functional on a k-mesh, and lined up by the potential at its inner atoms. They are the bulk material's, and lack a thin layer's confinement, though a monolayer's are those of the lone sheet. A crystal's have r²SCAN's shift from spin–orbit coupling, which nothing else has, and a glass's lie in the tails of its bands. Against 10 measured levels of dangling bonds at Si and SiC under SiO₂, HSE06 was 0.58 eV off on average (28% of the gap). That failed our check, as it did no better between like cases than predicting no change. On Si its +1/0 levels were on average 0.31 eV too low (28%), and its 0/−1 levels 0.13 eV too high (12%). On SiC those of a C adatom over a second-layer C, which may not be the measured centre, were 2.01 eV too high (62%). Against 46 measured levels of main-group defects in bulk crystals, placed in the middle of such stacks' channels, HSE06 gave a value for 43, and was 0.13 eV off on average (7% of the gap). That missed our marks, but beat predicting no change between like cases. Against 24 measured levels of transition metals placed likewise, HSE06 was 0.18 eV off on average (13% of the gap). That passed our check. Against 9 measured levels in insulators, which are less surely assigned, HSE06 gave a value for 7, and was 0.54 eV off on average (8% of the insulator's calculated gap), mostly too low. That missed our marks, but beat predicting no change between like cases. Against 36 measured valence offsets at insulators, HSE06 was 0.73 eV off on average (36% of their size), mostly too low. That missed our marks, but beat predicting no change between like cases. HSE06's isotropic hyperfine couplings were a median of 22% from 9 measured ones. That missed our marks, but beat predicting no change between like cases. No vacancy was annealed. An ionic glass can close up around an ionised one, so charge +2 may reach lower forms, which would raise its levels. In two bulk cells of amorphous IGZO, anneals gained 0.5 to 0.9 eV, though much of that may have been the glass's own ageing."], "members": [{"member": "0%: a vacancy of O, 5.9 Å into the orthorhombic HfO₂ from interface 1, orthorhombic HfO₂(100) under amorphous Al₂O₃ (at O60, which was bonded to three Hf), from the valence edge of orthorhombic HfO₂", "note": "In HSE06's charge +2 every held start rebonded, so that the defect left the site at which it was made, or spread into the glass. A level to a charge that stayed includes that rearrangement, which needn't be undone when the carrier returns.", "HSE06": 2.34, "HISS": 2.1, "r²SCAN": 3.38}, {"member": "50%: a vacancy of O, 5.9 Å into the orthorhombic Hf₀.₅Zr₀.₅O₂ from interface 1, orthorhombic Hf₀.₅Zr₀.₅O₂(100) under amorphous Al₂O₃ (at O60, which was bonded to two Zr and one Hf), from the valence edge of orthorhombic Hf₀.₅Zr₀.₅O₂", "note": "In HSE06's charge +2 every held start rebonded, so that the defect left the site at which it was made, or spread into the glass. A level to a charge that stayed includes that rearrangement, which needn't be undone when the carrier returns.", "HSE06": 2.24, "HISS": 2.01, "r²SCAN": 3.25}], "agreement": {"margin": 0.05, "all methods": {"on_each_member's_sign": {"agree": 2, "disagree": 0}, "on_each_pair's_order": {"agree": 1, "disagree": 0}}, "HISS against HSE06": {"on_each_member's_sign": {"agree": 2, "disagree": 0}, "on_each_pair's_order": {"agree": 1, "disagree": 0}, "mean_difference": -0.235, "mean_absolute_difference_as_percent_of_the_mean_size": 10.3, "mean_absolute_difference_in_changes_between_members_as_percent_of_their_mean_size": 10.0}, "r²SCAN against HSE06": {"on_each_member's_sign": {"agree": 2, "disagree": 0}, "on_each_pair's_order": {"agree": 1, "disagree": 0}, "mean_difference": 1.02, "mean_absolute_difference_as_percent_of_the_mean_size": 44.8, "mean_absolute_difference_in_changes_between_members_as_percent_of_their_mean_size": 30.0}}}, {"quantity": "the formation energy of charge 0, in eV, with atoms exchanged with their elements", "methods_and_checks": ["Plane-wave PAW DFT, with waves that fade out about a cutoff of 510 eV and end at 561, the one k-point (¼, ¼, ¼) and 0.01 eV of Gaussian smearing. The meta-GGA r²SCAN and the screened hybrid HSE06 each relaxed all the atoms, at a fixed lattice. Each cell is a periodic stack of 200 to 350 atoms or so, and a charge's images are corrected for in a model of layered dielectrics. Each charge has the lowest form that a search found near that site with the charge kept at the defect. Where a level lies outside the stack's gap, one of its charges is only metastable, and may lie several eV over a form that gives its carrier to the bands. A layer's band edges are calculated apart, in the same functional on a k-mesh, and lined up by the potential at its inner atoms. They are the bulk material's, and lack a thin layer's confinement, though a monolayer's are those of the lone sheet. A crystal's have r²SCAN's shift from spin–orbit coupling, which nothing else has, and a glass's lie in the tails of its bands. Against 10 measured levels of dangling bonds at Si and SiC under SiO₂, HSE06 was 0.58 eV off on average (28% of the gap). That failed our check, as it did no better between like cases than predicting no change. On Si its +1/0 levels were on average 0.31 eV too low (28%), and its 0/−1 levels 0.13 eV too high (12%). On SiC those of a C adatom over a second-layer C, which may not be the measured centre, were 2.01 eV too high (62%). Against 46 measured levels of main-group defects in bulk crystals, placed in the middle of such stacks' channels, HSE06 gave a value for 43, and was 0.13 eV off on average (7% of the gap). That missed our marks, but beat predicting no change between like cases. Against 24 measured levels of transition metals placed likewise, HSE06 was 0.18 eV off on average (13% of the gap). That passed our check. Against 9 measured levels in insulators, which are less surely assigned, HSE06 gave a value for 7, and was 0.54 eV off on average (8% of the insulator's calculated gap), mostly too low. That missed our marks, but beat predicting no change between like cases. Against 36 measured valence offsets at insulators, HSE06 was 0.73 eV off on average (36% of their size), mostly too low. That missed our marks, but beat predicting no change between like cases. HSE06's isotropic hyperfine couplings were a median of 22% from 9 measured ones. That missed our marks, but beat predicting no change between like cases. No vacancy was annealed. An ionic glass can close up around an ionised one, so charge +2 may reach lower forms, which would raise its levels. In two bulk cells of amorphous IGZO, anneals gained 0.5 to 0.9 eV, though much of that may have been the glass's own ageing."], "members": [{"member": "0%: a vacancy of O, 5.9 Å into the orthorhombic HfO₂ from interface 1, orthorhombic HfO₂(100) under amorphous Al₂O₃ (at O60, which was bonded to three Hf), from the valence edge of orthorhombic HfO₂", "note": "In HSE06's charge +2 every held start rebonded, so that the defect left the site at which it was made, or spread into the glass. A level to a charge that stayed includes that rearrangement, which needn't be undone when the carrier returns.", "HSE06": 6.49, "HISS": 6.92, "r²SCAN": 6.78}, {"member": "50%: a vacancy of O, 5.9 Å into the orthorhombic Hf₀.₅Zr₀.₅O₂ from interface 1, orthorhombic Hf₀.₅Zr₀.₅O₂(100) under amorphous Al₂O₃ (at O60, which was bonded to two Zr and one Hf), from the valence edge of orthorhombic Hf₀.₅Zr₀.₅O₂", "note": "In HSE06's charge +2 every held start rebonded, so that the defect left the site at which it was made, or spread into the glass. A level to a charge that stayed includes that rearrangement, which needn't be undone when the carrier returns.", "HSE06": 6.37, "HISS": 6.81, "r²SCAN": 6.62}], "agreement": {"margin": 0.05, "all methods": {"on_each_member's_sign": {"agree": 2, "disagree": 0}, "on_each_pair's_order": {"agree": 1, "disagree": 0}}, "HISS against HSE06": {"on_each_member's_sign": {"agree": 2, "disagree": 0}, "on_each_pair's_order": {"agree": 1, "disagree": 0}, "mean_difference": 0.435, "mean_absolute_difference_as_percent_of_the_mean_size": 6.8, "mean_absolute_difference_in_changes_between_members_as_percent_of_their_mean_size": 8.3}, "r²SCAN against HSE06": {"on_each_member's_sign": {"agree": 2, "disagree": 0}, "on_each_pair's_order": {"agree": 1, "disagree": 0}, "mean_difference": 0.27, "mean_absolute_difference_as_percent_of_the_mean_size": 4.2, "mean_absolute_difference_in_changes_between_members_as_percent_of_their_mean_size": 33.3}}}, {"quantity": "the formation energy of charge −1, in eV, with atoms exchanged with their elements and the Fermi level at the valence edge that each member names", "methods_and_checks": ["Plane-wave PAW DFT, with waves that fade out about a cutoff of 510 eV and end at 561, the one k-point (¼, ¼, ¼) and 0.01 eV of Gaussian smearing. The meta-GGA r²SCAN and the screened hybrid HSE06 each relaxed all the atoms, at a fixed lattice. Each cell is a periodic stack of 200 to 350 atoms or so, and a charge's images are corrected for in a model of layered dielectrics. Each charge has the lowest form that a search found near that site with the charge kept at the defect. Where a level lies outside the stack's gap, one of its charges is only metastable, and may lie several eV over a form that gives its carrier to the bands. A layer's band edges are calculated apart, in the same functional on a k-mesh, and lined up by the potential at its inner atoms. They are the bulk material's, and lack a thin layer's confinement, though a monolayer's are those of the lone sheet. A crystal's have r²SCAN's shift from spin–orbit coupling, which nothing else has, and a glass's lie in the tails of its bands. Against 10 measured levels of dangling bonds at Si and SiC under SiO₂, HSE06 was 0.58 eV off on average (28% of the gap). That failed our check, as it did no better between like cases than predicting no change. On Si its +1/0 levels were on average 0.31 eV too low (28%), and its 0/−1 levels 0.13 eV too high (12%). On SiC those of a C adatom over a second-layer C, which may not be the measured centre, were 2.01 eV too high (62%). Against 46 measured levels of main-group defects in bulk crystals, placed in the middle of such stacks' channels, HSE06 gave a value for 43, and was 0.13 eV off on average (7% of the gap). That missed our marks, but beat predicting no change between like cases. Against 24 measured levels of transition metals placed likewise, HSE06 was 0.18 eV off on average (13% of the gap). That passed our check. Against 9 measured levels in insulators, which are less surely assigned, HSE06 gave a value for 7, and was 0.54 eV off on average (8% of the insulator's calculated gap), mostly too low. That missed our marks, but beat predicting no change between like cases. Against 36 measured valence offsets at insulators, HSE06 was 0.73 eV off on average (36% of their size), mostly too low. That missed our marks, but beat predicting no change between like cases. HSE06's isotropic hyperfine couplings were a median of 22% from 9 measured ones. That missed our marks, but beat predicting no change between like cases. No vacancy was annealed. An ionic glass can close up around an ionised one, so charge +2 may reach lower forms, which would raise its levels. In two bulk cells of amorphous IGZO, anneals gained 0.5 to 0.9 eV, though much of that may have been the glass's own ageing."], "members": [{"member": "0%: a vacancy of O, 5.9 Å into the orthorhombic HfO₂ from interface 1, orthorhombic HfO₂(100) under amorphous Al₂O₃ (at O60, which was bonded to three Hf), from the valence edge of orthorhombic HfO₂", "note": "In HSE06's charge +2 every held start rebonded, so that the defect left the site at which it was made, or spread into the glass. A level to a charge that stayed includes that rearrangement, which needn't be undone when the carrier returns.", "HSE06": 11.79, "HISS": 12.99, "r²SCAN": 11.23}, {"member": "50%: a vacancy of O, 5.9 Å into the orthorhombic Hf₀.₅Zr₀.₅O₂ from interface 1, orthorhombic Hf₀.₅Zr₀.₅O₂(100) under amorphous Al₂O₃ (at O60, which was bonded to two Zr and one Hf), from the valence edge of orthorhombic Hf₀.₅Zr₀.₅O₂", "note": "In HSE06's charge +2 every held start rebonded, so that the defect left the site at which it was made, or spread into the glass. A level to a charge that stayed includes that rearrangement, which needn't be undone when the carrier returns.", "HSE06": 11.46, "HISS": 12.65, "r²SCAN": 10.86}], "agreement": {"margin": 0.05, "all methods": {"on_each_member's_sign": {"agree": 2, "disagree": 0}, "on_each_pair's_order": {"agree": 1, "disagree": 0}}, "HISS against HSE06": {"on_each_member's_sign": {"agree": 2, "disagree": 0}, "on_each_pair's_order": {"agree": 1, "disagree": 0}, "mean_difference": 1.2, "mean_absolute_difference_as_percent_of_the_mean_size": 10.3, "mean_absolute_difference_in_changes_between_members_as_percent_of_their_mean_size": 3.0}, "r²SCAN against HSE06": {"on_each_member's_sign": {"agree": 2, "disagree": 0}, "on_each_pair's_order": {"agree": 1, "disagree": 0}, "mean_difference": -0.58, "mean_absolute_difference_as_percent_of_the_mean_size": 5.0, "mean_absolute_difference_in_changes_between_members_as_percent_of_their_mean_size": 12.1}}}, {"quantity": "the formation energy of charge −2, in eV, with atoms exchanged with their elements and the Fermi level at the valence edge that each member names", "methods_and_checks": ["Plane-wave PAW DFT, with waves that fade out about a cutoff of 510 eV and end at 561, the one k-point (¼, ¼, ¼) and 0.01 eV of Gaussian smearing. The meta-GGA r²SCAN and the screened hybrid HSE06 each relaxed all the atoms, at a fixed lattice. Each cell is a periodic stack of 200 to 350 atoms or so, and a charge's images are corrected for in a model of layered dielectrics. Each charge has the lowest form that a search found near that site with the charge kept at the defect. Where a level lies outside the stack's gap, one of its charges is only metastable, and may lie several eV over a form that gives its carrier to the bands. A layer's band edges are calculated apart, in the same functional on a k-mesh, and lined up by the potential at its inner atoms. They are the bulk material's, and lack a thin layer's confinement, though a monolayer's are those of the lone sheet. A crystal's have r²SCAN's shift from spin–orbit coupling, which nothing else has, and a glass's lie in the tails of its bands. Against 10 measured levels of dangling bonds at Si and SiC under SiO₂, HSE06 was 0.58 eV off on average (28% of the gap). That failed our check, as it did no better between like cases than predicting no change. On Si its +1/0 levels were on average 0.31 eV too low (28%), and its 0/−1 levels 0.13 eV too high (12%). On SiC those of a C adatom over a second-layer C, which may not be the measured centre, were 2.01 eV too high (62%). Against 46 measured levels of main-group defects in bulk crystals, placed in the middle of such stacks' channels, HSE06 gave a value for 43, and was 0.13 eV off on average (7% of the gap). That missed our marks, but beat predicting no change between like cases. Against 24 measured levels of transition metals placed likewise, HSE06 was 0.18 eV off on average (13% of the gap). That passed our check. Against 9 measured levels in insulators, which are less surely assigned, HSE06 gave a value for 7, and was 0.54 eV off on average (8% of the insulator's calculated gap), mostly too low. That missed our marks, but beat predicting no change between like cases. Against 36 measured valence offsets at insulators, HSE06 was 0.73 eV off on average (36% of their size), mostly too low. That missed our marks, but beat predicting no change between like cases. HSE06's isotropic hyperfine couplings were a median of 22% from 9 measured ones. That missed our marks, but beat predicting no change between like cases. No vacancy was annealed. An ionic glass can close up around an ionised one, so charge +2 may reach lower forms, which would raise its levels. In two bulk cells of amorphous IGZO, anneals gained 0.5 to 0.9 eV, though much of that may have been the glass's own ageing."], "members": [{"member": "0%: a vacancy of O, 5.9 Å into the orthorhombic HfO₂ from interface 1, orthorhombic HfO₂(100) under amorphous Al₂O₃ (at O60, which was bonded to three Hf), from the valence edge of orthorhombic HfO₂", "note": "In HSE06's charge +2 every held start rebonded, so that the defect left the site at which it was made, or spread into the glass. A level to a charge that stayed includes that rearrangement, which needn't be undone when the carrier returns.", "HSE06": 16.93, "HISS": 18.91, "r²SCAN": 15.55}, {"member": "50%: a vacancy of O, 5.9 Å into the orthorhombic Hf₀.₅Zr₀.₅O₂ from interface 1, orthorhombic Hf₀.₅Zr₀.₅O₂(100) under amorphous Al₂O₃ (at O60, which was bonded to two Zr and one Hf), from the valence edge of orthorhombic Hf₀.₅Zr₀.₅O₂", "note": "In HSE06's charge +2 every held start rebonded, so that the defect left the site at which it was made, or spread into the glass. A level to a charge that stayed includes that rearrangement, which needn't be undone when the carrier returns.", "HSE06": 16.44, "HISS": 18.43, "r²SCAN": 15.07}], "agreement": {"margin": 0.05, "all methods": {"on_each_member's_sign": {"agree": 2, "disagree": 0}, "on_each_pair's_order": {"agree": 1, "disagree": 0}}, "HISS against HSE06": {"on_each_member's_sign": {"agree": 2, "disagree": 0}, "on_each_pair's_order": {"agree": 1, "disagree": 0}, "mean_difference": 1.98, "mean_absolute_difference_as_percent_of_the_mean_size": 11.9, "mean_absolute_difference_in_changes_between_members_as_percent_of_their_mean_size": 2.0}, "r²SCAN against HSE06": {"on_each_member's_sign": {"agree": 2, "disagree": 0}, "on_each_pair's_order": {"agree": 1, "disagree": 0}, "mean_difference": -1.38, "mean_absolute_difference_as_percent_of_the_mean_size": 8.2, "mean_absolute_difference_in_changes_between_members_as_percent_of_their_mean_size": 2.0}}}]}